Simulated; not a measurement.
{"formula": "NiSO4", "space_group": "Cmcm", "property": "relaxed structure and ground state", "method": {"name": "AM05", "program": "VASP 6.6.1", "in_general": "The crystal is relaxed with density functional theory in VASP, a plane-wave PAW code, using AM05, a GGA functional, with spin. DFT starts from a learned potential's guess (PET-MAD or PET-OMat) where that lies near the starting structure, and from the starting structure too where the guess goes far. A few collinear magnetic orders are tried wherever a moment survives, and the relaxation keeps the starting symmetry unless such an order lowers it. All this is at 0 K, for perfectly ordered crystals, without zero-point energy, spin–orbit coupling, a Hubbard U or long-range dispersion forces. VASP gives the energies, forces and stresses, and our own optimiser moves the atoms and the cell, with the stress corrected for the finite cutoff."}, "structure": {"cell": {"a": 5.151, "b": 7.874, "c": 6.297}, "sites": [["Ni", "4a", 0, 0, 0], ["S", "4c", 0, 0.3487, 0.25], ["O", "8f", 0, 0.2486, 0.0543], ["O", "8g", 0.2376, 0.4631, 0.25]], "relaxed_in": "AM05", "starting_structure": "a measured one from the Crystallography Open Database", "before_relaxation": {"space_group": "Cmcm", "cell": {"a": 5.155, "b": 7.842, "c": 6.338}, "sites": [["Ni", "4a", 0, 0, 0], ["S", "4c", 0, 0.36, 0.25], ["O", "8f", 0, 0.25, 0.05], ["O", "8g", 0.25, 0.48, 0.25]]}}, "values": {"volume_Å3_per_atom": 10.64, "density_g_per_cm3": 4.02, "band_gap_eV": 0.75, "least_direct_gap_eV": 0.81, "magnetic_order": "antiferromagnetic", "net_spin_moment_μB_per_formula_unit": 0.0, "largest_atomic_spin_moment_μB": 1.54}, "measured": ["Measured at an unlisted temperature: a = 5.155 Å, b = 7.842 Å and c = 6.338 Å (Dimaras, Acta Crystallographica 10, 313, 1957; COD 2310561). The relaxed volume is 0.3% smaller. In the measured cell, the relaxed fractional coordinates put every atom within 0.15 Å of its measured place. One S atom's 4 nearest O in the measured crystal lie at a mean of 1.56 Å, and in the relaxed one the same atoms lie at a mean of 1.49 Å. Either the calculation or the measurement may be at fault, since published coordinates are often much less sure than the cell."], "notes_on_the_results": {"notes": ["Relaxed NiSO₄: space group Cmcm, 12 atoms in the primitive cell, 10.64 Å³ per atom, 4.02 g/cm³", "Neighbours: Ni has 6 O (2 at 1.99 and 4 at 2.10 Å) [NiO₆ octahedron, angles 80 to 100°]. S has 4 O (2 at 1.46 and 2 at 1.52 Å). O1 has 1 S at 1.46 Å and 1 Ni at 1.99 Å (S–O–Ni 133°). O2 has 1 S at 1.52 Å and 2 Ni at 2.10 Å. The shortest Ni–Ni distance is 3.15 Å.", "DFT ends in this structure both from the starting structure and from a learned potential's guess.", "Elemental S couldn't be calculated in AM05, so there is no formation energy.", "Elemental O couldn't be calculated in AM05, so there is no formation energy.", "Magnetism: antiferromagnetic, with no net moment. Spins are parallel out to 3.15 Å, and opposed in all of the Ni–Ni pairs at 4.70 Å and in none at 5.15 Å. The spins form alternating (010) layers, 3.9 Å apart. The moments within atomic spheres, whose radii are about 0.4 of each atom's shortest bond and so grow with it, are Ni ±1.54, O2 ±0.08 μB.", "This is the lowest state found from ten collinear starts. On the structure relaxed from parallel spins, rougher runs with fewer k-points give the states these energies in meV per Ni, by the share of Ni–Ni pairs that are opposed: this order (none at 3.15 Å and all at 4.71 Å), −48; all at 3.15 Å and none at 4.71 Å, −43; all at 3.15 Å and half at 4.71 Å, −38; half at 3.15 Å and half at 4.71 Å, −36; parallel, 0. With each relaxed and with the full k-points, this state lies 47 meV per Ni below parallel spins. The list leaves out further states, from −36 up.", "Band gap (AM05): 0.75 eV, indirect. The least direct gap is 0.81 eV. That is in the zone of the magnetic cell, which is twice as large as the crystal's primitive cell and folds its bands."]}, "run_times": {"this_calculation": ["VASP, AM05 single point, 12 runs (12 atoms): from 3.2 min (72 k-points, light settings) to 34 min (192 k-points, spin-polarised) on 16 vCPUs (AMD EPYC), summing to 3.6 h.", "VASP, AM05 single point, 8 runs (24 atoms, spin-polarised): from 70 s (48 k-points, light settings) to 57 min (64 k-points, light settings) on 32 vCPUs, summing to 3.9 h.", "The learned potential PET-OMat, finite-difference Hessian to precondition DFT's relaxation, 3 runs: from 7 s (12 atoms) to 11 s (24 atoms) on 4 vCPUs, summing to 26 s.", "VASP, AM05 relaxation, 2 runs (12 atoms, spin-polarised): 15 min (96 k-points, 4 steps) and 35 min (48 k-points, 6 steps) on 16 vCPUs (AMD EPYC).", "VASP, AM05 relaxation (24 atoms, 54 k-points, spin-polarised, 3 steps): 6.7 min on 32 vCPUs (Intel Xeon).", "VASP, AM05 single point with band energies (24 atoms, 72 k-points, bands at 154 k-points, spin-polarised): 19 min on 32 vCPUs (Intel Xeon).", "Together these used 208 vCPU-hours."]}}